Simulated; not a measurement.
{"formula": "MgCuBi", "space_group": "F-43m", "property": "Seebeck coefficient against doping and temperature", "of": {"carriers": "holes"}, "method": {"name": "Boltzmann equation at a constant relaxation time, on r²SCAN's bands with spin–orbit coupling", "program": "The DFT code and BoltzTraP2 26.3.1", "known_error": "In our tests on six undoped semimetals at 300 K, it had the wrong sign in four, and missed the measured coefficients by 9 to 177 μV/K. In later tests with the DFT code on ScAs and WSi₂, whose bands overlap by over 1 eV, it had the right signs, and missed their small coefficients by up to 7 μV/K. Our only test on a doped crystal whose bands overlap by over 0.1 eV in r²SCAN was Cu₃SbSe₄, which is really a semiconductor, and there it missed measured coefficients by up to 340 μV/K."}, "notes": ["Each mass is that of one parabolic band with as many holes and the same conductivity or Seebeck coefficient. Those are of the holes alone, and count the undoped crystal's own among them.", "While one sign of carrier conducts, the coefficient depends on how the relaxation time changes with energy, and not on its length. The second set of values has scattering in proportion to the density of states, which in doped crystals missed measurements by more, nearly always falling short, and sometimes had the wrong sign. Among undoped semimetals it had the measured sign in CoSi, NbP, NbAs, TaAs and ScAs, but on r²SCAN's bands not in Fe₂VAl.", "Doping only moves the Fermi level in the static crystal's bands, which is crude at 10²¹ per cm³. Phonon drag and polarons are left out, and whether the crystal can be so doped or so heated isn't calculated."], "caution": "Some of these results are doubtful; see the notes after them.", "structure": {"cell": {"a": 6.36}, "sites": [["Mg", "4a", 0, 0, 0], ["Cu", "4c", 0.25, 0.25, 0.25], ["Bi", "4b", 0.5, 0.5, 0.5]], "relaxed_in": "r²SCAN", "starting_structure": "a calculated one from the Materials Project"}, "values": {"net_doping_per_cm3": [1e+18, 1e+19, 1e+20, 1e+21], "seebeck_coefficient_microvolt_per_K": {"300 K": [-3, -3, -3, 0], "600 K": [-7, -7, -6, -1], "900 K": [-10, -10, -9, -1]}, "seebeck_coefficient_with_scattering_by_density_of_states_microvolt_per_K": {"300 K": [-2, -2, -2, 0], "600 K": [-4, -4, -4, -1], "900 K": [-6, -6, -6, -2]}, "conductivity_over_relaxation_time_1e18_per_ohm_m_s": {"300 K": [180, 180, 180, 180], "600 K": [180, 180, 180, 180], "900 K": [190, 190, 190, 180]}, "undoped_seebeck_coefficient_microvolt_per_K": {"300 K": -3, "600 K": -7, "900 K": -10}, "undoped_seebeck_coefficient_with_scattering_by_density_of_states_microvolt_per_K": {"300 K": -2, "600 K": -4, "900 K": -6}, "undoped_conductivity_over_relaxation_time_1e18_per_ohm_m_s": {"300 K": 180, "600 K": 180, "900 K": 190}, "undoped_carriers_of_each_sign_per_cm3": {"300 K": 1.1e+21, "600 K": 1.2e+21, "900 K": 1.2e+21}, "fermi_level_below_the_valence_band_top_eV": {"300 K": [1.0, 1.0, 1.01, 1.15], "600 K": [1.0, 1.0, 1.01, 1.15], "900 K": [1.0, 1.0, 1.01, 1.15]}, "conductivity_mass_in_electron_masses": {"300 K": [0.38, 0.38, 0.38, 0.41], "600 K": [0.38, 0.38, 0.38, 0.41], "900 K": [0.38, 0.38, 0.39, 0.41]}, "seebeck_mass_in_electron_masses": {"300 K": [0.54, 0.54, 0.55, 0.6], "600 K": [0.54, 0.54, 0.55, 0.6], "900 K": [0.55, 0.55, 0.55, 0.61]}, "overlap_of_these_bands_eV": 1.55}, "ground_state": {"method": "r²SCAN", "program": "dft", "energy_above_hull_meV_per_atom": 29, "magnetic_order": "none"}, "notes_on_the_results": {"notes": ["The undoped crystal's own electrons and holes change the coefficient by 10 μV/K or more up to 10²¹ per cm³ at 300 K, up to 10²¹ at 600 K and up to 10²¹ at 900 K, and the second set's often at heavier doping and lower temperature too. Those values, of which some even have their sign reversed, hang on the overlap, and on giving electrons and holes the same relaxation time. r²SCAN can close a real gap. HSE06 gives these bands no gap.", "The bands have an overlap of 1.55 eV, against an overlap of 1.01 eV without spin–orbit coupling. A narrow gap or an overlap can change much with the method, and these results with it.", "Within 0.3 eV of their top, the valence bands have maxima at Γ (one valley).", "BoltzTraP2 interpolated the bands from 686 k-points that symmetry leaves distinct, and misses further points in and around the overlap by about 2 meV.", "If the real crystal has a gap, even HSE06 may leave it too narrow or closed, since the structure was relaxed without one, which can move the bonds that set it.", "The undoped values hang on the overlap, and the coefficient above all on the assumption that electrons and holes have the same relaxation time.", "No doping that was calculated gives the coefficient the carriers' own sign, so they have no power factor."]}, "run_times": {"this_property": ["r²SCAN+SOC single point with band energies (3 atoms, 9×9×9 k-mesh, bands at 35 k-points): 23 s on 4 vCPUs (AMD EPYC).", "r²SCAN+SOC single point with band energies, 3 runs (3 atoms, 9×9×9 k-mesh): from 10 s (bands at 184 k-points) to 22 s (bands at 246 k-points) on 16 vCPUs (AMD EPYC), summing to 44 s.", "BoltzTraP2, band interpolation and Boltzmann transport (3 atoms, 10 bands, 686 irreducible k-points): 36 s on 4 vCPUs (AMD EPYC).", "BoltzTraP2, band interpolation and search for valleys (3 atoms, 10 bands, 686 irreducible k-points): 35 s on 4 vCPUs (AMD EPYC).", "Together these used 18 vCPU-minutes."]}}